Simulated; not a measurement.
{"material": "amorphous SiO₂/largely crystalline HfO₂ with an oxide layer of 75% Dy and 25% Sr", "family": "dipole layers between amorphous silica and largely crystalline hafnia", "design": {"dopant": "Dy", "codopant": "Sr", "share": 25}, "added_cations_1e14_per_cm2": {"Dy": 5.44, "Sr": 1.81}, "method": "Learned potentials made this structure. NEP89 quenched the two films, and PET-MAD relaxed them, and then, with every mass set to 25 u, melted the middle of the stack at 5000 K, held it at 3200 K for 4.5 ps, cooled it to 1400 K in 9 ps and then to 100 K, and relaxed it. r²SCAN in our DFT code at 500 eV (PAW, Γ point, dipole correction) then relaxed it for up to 12 steps, towards 0.12 eV/Å. Atoms tagged 0 stayed where the potentials put them, and those tagged 2 moved as one body. The undoped stacks' and crystalline oxides' values were calculated beforehand in our DFT code, with the same PAW files. A threshold shift is the vacuum step of a blank, which is the same stack with a layer of HfO₂, less this stack's. The learned potential is poor for open 4f shells, so it melted Y in place of Dy, and only the DFT relaxation tells the two apart. There Dy is trivalent, with its 4f electrons held in the core, so their levels are left out of the gap.", "check_against_measurements": "This method missed its check: for six elements, differences between mean shifts were 0.32 V off, where 0.25 was allowed and predicting no change gives 0.44. That supports a large change's direction, and not its size. The other quantities are unchecked. Measured with Dy alone, in other stacks: about −0.25 V from a 1 nm cap, of which an unknown share reached the interface (Van Elshocht et al., Journal of Vacuum Science and Technology B 27, 209, 2009). Measured with Sr alone, in other stacks: the most negative of five caps of unknown dose (Kirsch et al., Applied Physics Letters, 2008), whose shifts were 0.25 to 0.6 V in size (Sivasubramani et al., VLSI Symposium 2007).", "limits": "There is no silicon channel, gate metal or fixed charge, and the layer was put at the interface by hand. The potentials have no explicit long-range electrostatics. PET-MAD's energies favour large dipoles more than r²SCAN's do, so it probably exaggerates differences between layers. The slab's free faces can set its gap. The melt's height is fixed by an assumed volume for each oxide, which the added thickness mostly repeats.", "note": "This is one small glass. Its step scatters from glass to glass by 0.6 to 1.2 V, depending on the layer, so only the mean of many is a prediction. A state's shares are as our DFT code divides it among the atoms, and another division would give other shares.", "caution": "Some of these results are doubtful; see the notes after them.", "zero_of_the_shifts": "The blank only adds HfO₂ to HfO₂, which should shift nothing, yet its vacuum step lies 0.26 ± 0.05 V from that of the stack with no layer, for an unknown cause. So the zero of these shifts is unsure by about that much, and those from the blank were mostly more negative than the measured ones.", "threshold_shift_of_all_cells_V": {"mean": -0.654, "standard_error": 0.077, "cells": 128, "mean_from_the_stack_with_no_layer": -0.39}, "r2SCAN": {"vacuum_step_hafnia_less_silica_eV": -0.903, "slab_gap_eV": 4.336, "highest_filled_state_shares": {"O": 0.94, "Si": 0.01, "Hf": 0.02, "Sr": 0.01, "Dy": 0.03}, "lowest_empty_state_shares": {"O": 0.49, "Si": 0.01, "Hf": 0.41, "Sr": 0.03, "Dy": 0.06}, "threshold_shift_V": -0.69, "largest_force_left_eV_per_angstrom": 0.051, "dopants": {"Dy": {"effective_coordination_number": 4.83, "oxygen_bond_angstrom": 2.236, "share_of_its_oxygens_on_Si": 0.35, "share_of_its_oxygens_on_Hf": 0.55}, "Sr": {"effective_coordination_number": 4.99, "oxygen_bond_angstrom": 2.51, "share_of_its_oxygens_on_Si": 0.18, "share_of_its_oxygens_on_Hf": 0.73}}, "Si_O_Si_bridges": 45, "oxygens_on_one_Si": 6, "O_O_bonds": 0}, "structure_from_the_learned_potentials": {"cell_angstrom": [10.5, 10.5, 29.0], "elements": "O O O Si O O Si O O Si Si Si O O Si Si O Si O Si O Si Si Si O O Si O Si O O O Si Si O O Si O O Si O O Si O O O O O O O O O O Si O Si Si O O Si O O O O O O O O Si O O O O O O O Hf Hf Hf Hf Hf Hf O Hf O Hf O O O O Hf O Hf O O O Hf O O Hf O O O O O O Hf Hf O O O O Hf Hf O O O O O O O O O O Hf O O O O O Hf Hf Hf Hf O Hf O Hf O O O O O Hf O Sr Dy O O O Dy O O O Dy Dy O Sr O O Dy Dy O", "tags": "1001000010000011101111011111001000101000010000101111001100011000011101012112222121111112122211222211221111112121212121112122212122112222121212211111111111111111111", "positions_angstrom": [[1.113, 9.881, 12.747], [1.394, 6.51, 7.381], [8.62, 4.161, 5.124], [0.768, 6.344, 10.928], [8.257, 10.079, 8.663], [5.277, 7.773, 5.596], [3.845, 8.242, 6.163], [9.301, 0.424, 6.562], [5.002, 8.305, 10.178], [4.896, 7.31, 8.874], [1.675, 0.043, 8.749], [8.517, 4.153, 8.252], [9.757, 8.275, 7.295], [2.667, 0.768, 7.712], [8.539, 10.01, 10.268], [7.249, 2.317, 10.785], [5.981, 2.298, 11.855], [6.628, 7.547, 6.449], [4.479, 5.865, 9.492], [0.725, 0.293, 11.385], [4.181, 1.998, 9.955], [7.525, 9.066, 12.83], [4.367, 3.67, 6.166], [4.731, 8.113, 11.782], [10.113, 9.912, 10.569], [10.164, 5.288, 11.45], [8.588, 4.9, 11.214], [1.127, 7.303, 12.213], [2.022, 5.938, 5.998], [6.277, 7.185, 8.016], [7.908, 8.864, 11.232], [3.202, 4.806, 6.032], [3.911, 0.792, 6.702], [8.727, 9.536, 7.213], [6.561, 2.727, 9.385], [3.847, 7.892, 7.767], [1.958, 8.492, 12.961], [3.892, 2.138, 5.744], [4.679, 3.568, 7.756], [0.535, 7.675, 8.102], [0.061, 2.708, 6.292], [8.312, 3.294, 11.481], [7.195, 4.681, 5.794], [7.486, 8.92, 6.382], [1.434, 8.998, 8.345], [0.747, 5.16, 5.282], [8.228, 8.081, 13.916], [3.81, 9.864, 5.921], [0.21, 7.094, 9.602], [7.855, 0.873, 10.744], [5.918, 8.591, 12.775], [0.129, 1.548, 12.113], [7.202, 4.192, 7.332], [10.064, 4.243, 5.943], [7.628, 5.695, 12.184], [3.766, 5.484, 10.908], [5.148, 2.332, 8.684], [7.341, 6.294, 5.733], [0.371, 0.977, 8.548], [4.332, 2.435, 11.52], [1.994, 0.226, 10.337], [2.702, 7.331, 5.409], [9.688, 4.899, 7.395], [8.979, 2.593, 8.368], [5.714, 4.137, 5.316], [2.18, 5.61, 10.632], [4.07, 4.038, 11.517], [8.321, 4.992, 9.605], [9.943, 1.676, 7.417], [4.367, 6.53, 12.019], [5.21, 1.019, 7.698], [3.395, 8.901, 12.264], [9.916, 0.872, 23.876], [2.692, 4.753, 16.437], [0.184, 3.815, 15.761], [1.167, 3.265, 21.86], [2.919, 4.682, 22.342], [1.167, 2.02, 23.448], [8.172, 7.264, 23.451], [9.935, 5.759, 18.734], [6.419, 4.683, 22.341], [8.095, 3.004, 19.59], [6.457, 9.669, 20.284], [8.108, 8.445, 19.718], [2.129, 8.274, 14.517], [2.8, 0.411, 18.4], [6.503, 4.416, 20.247], [8.178, 8.514, 21.869], [9.024, 5.903, 15.635], [1.168, 5.793, 22.061], [9.919, 9.928, 22.354], [1.17, 8.514, 21.868], [1.036, 2.892, 19.804], [3.028, 2.002, 19.639], [9.922, 8.561, 23.831], [2.918, 8.562, 23.824], [8.168, 2.017, 23.446], [2.916, 3.315, 23.817], [8.087, 9.653, 18.069], [8.753, 3.67, 16.146], [9.917, 3.313, 23.822], [4.667, 0.544, 22.058], [9.799, 1.83, 19.846], [7.866, 0.058, 13.35], [1.192, 9.665, 18.197], [2.84, 4.486, 20.191], [4.731, 8.588, 19.755], [2.729, 5.487, 18.374], [4.67, 5.797, 22.053], [9.881, 4.363, 20.239], [6.416, 3.314, 23.812], [8.5, 7.09, 18.144], [2.916, 9.931, 22.35], [9.813, 0.354, 18.1], [2.923, 6.12, 23.87], [8.31, 4.474, 18.111], [8.17, 0.54, 22.062], [9.876, 9.653, 20.025], [3.405, 1.446, 16.77], [6.229, 7.317, 19.381], [2.918, 0.874, 23.873], [1.03, 6.802, 17.994], [1.166, 0.542, 22.063], [4.665, 3.27, 21.858], [6.418, 9.931, 22.35], [2.842, 9.691, 20.248], [6.42, 6.12, 23.869], [3.127, 7.258, 19.366], [8.174, 3.265, 21.86], [8.171, 5.793, 22.058], [1.811, 2.896, 16.443], [4.771, 3.35, 19.775], [4.666, 2.02, 23.442], [4.671, 7.266, 23.448], [9.919, 6.118, 23.874], [9.92, 4.68, 22.346], [1.595, 1.639, 14.901], [1.17, 7.265, 23.452], [6.252, 2.112, 19.246], [6.421, 8.562, 23.822], [4.45, 9.758, 18.169], [4.669, 8.519, 21.866], [6.416, 0.874, 23.87], [1.207, 8.304, 19.676], [3.651, 1.638, 12.694], [0.997, 6.121, 15.226], [10.168, 0.764, 14.184], [10.027, 7.132, 20.142], [6.531, 7.175, 16.104], [4.642, 4.711, 18.284], [6.812, 1.978, 13.962], [5.478, 0.824, 15.034], [8.542, 2.013, 17.617], [6.953, 4.049, 15.235], [7.208, 6.059, 14.282], [6.517, 5.882, 17.823], [9.799, 10.133, 16.164], [6.231, 0.662, 17.341], [1.028, 4.253, 18.335], [1.031, 1.705, 17.96], [3.433, 0.509, 14.53], [8.489, 8.237, 16.21], [8.742, 2.186, 14.822]]}, "structure_after_r2SCAN": {"cell_angstrom": [10.5, 10.5, 29.0], "elements": "O O O Si O O Si O O Si Si Si O O Si Si O Si O Si O Si Si Si O O Si O Si O O O Si Si O O Si O O Si O O Si O O O O O O O O O O Si O Si Si O O Si O O O O O O O O Si O O O O O O O Hf Hf Hf Hf Hf Hf O Hf O Hf O O O O Hf O Hf O O O Hf O O Hf O O O O O O Hf Hf O O O O Hf Hf O O O O O O O O O O Hf O O O O O Hf Hf Hf Hf O Hf O Hf O O O O O Hf O Sr Dy O O O Dy O O O Dy Dy O Sr O O Dy Dy O", "tags": "1001000010000011101111011111001000101000010000101111001100011000011101012112222121111112122211222211221111112121212121112122212122112222121212211111111111111111111", "positions_angstrom": [[1.066, 9.952, 12.714], [1.394, 6.51, 7.381], [8.62, 4.161, 5.124], [0.678, 6.377, 10.931], [8.257, 10.079, 8.663], [5.277, 7.773, 5.596], [3.845, 8.242, 6.163], [9.301, 0.424, 6.562], [4.954, 8.294, 10.176], [4.896, 7.31, 8.874], [1.675, 0.043, 8.749], [8.517, 4.153, 8.252], [9.757, 8.275, 7.295], [2.667, 0.768, 7.712], [8.495, 10.011, 10.261], [7.263, 2.342, 10.763], [5.965, 2.391, 11.783], [6.628, 7.547, 6.449], [4.397, 5.874, 9.467], [0.663, 0.31, 11.334], [4.17, 1.975, 9.939], [7.396, 8.983, 12.74], [4.367, 3.67, 6.166], [4.616, 8.061, 11.755], [10.064, 9.862, 10.578], [10.027, 5.411, 11.521], [8.486, 4.951, 11.169], [1.065, 7.343, 12.207], [2.022, 5.938, 5.998], [6.277, 7.185, 8.016], [7.797, 8.852, 11.151], [3.202, 4.806, 6.032], [3.911, 0.792, 6.702], [8.727, 9.536, 7.213], [6.571, 2.715, 9.353], [3.847, 7.892, 7.767], [1.886, 8.554, 12.934], [3.892, 2.138, 5.744], [4.679, 3.568, 7.756], [0.535, 7.675, 8.102], [0.061, 2.708, 6.292], [8.341, 3.335, 11.386], [7.195, 4.681, 5.794], [7.486, 8.92, 6.382], [1.434, 8.998, 8.345], [0.747, 5.16, 5.282], [8.16, 7.983, 13.758], [3.81, 9.864, 5.921], [0.16, 7.112, 9.59], [7.84, 0.881, 10.759], [5.839, 8.394, 12.746], [0.027, 1.589, 11.961], [7.202, 4.192, 7.332], [10.064, 4.243, 5.943], [7.401, 5.697, 12.027], [3.642, 5.464, 10.852], [5.148, 2.332, 8.684], [7.341, 6.294, 5.733], [0.371, 0.977, 8.548], [4.311, 2.447, 11.491], [1.966, 0.221, 10.335], [2.702, 7.331, 5.409], [9.688, 4.899, 7.395], [8.979, 2.593, 8.368], [5.714, 4.137, 5.316], [2.05, 5.581, 10.614], [3.946, 4.021, 11.462], [8.315, 5.052, 9.554], [9.943, 1.676, 7.417], [4.192, 6.502, 11.99], [5.21, 1.019, 7.698], [3.322, 8.915, 12.219], [9.411, 0.997, 23.577], [2.218, 4.873, 16.12], [-0.246, 3.822, 15.452], [0.661, 3.39, 21.561], [2.414, 4.807, 22.042], [0.661, 2.144, 23.149], [7.667, 7.389, 23.152], [9.45, 5.861, 18.429], [5.913, 4.808, 22.042], [7.62, 3.115, 19.338], [5.947, 9.779, 19.956], [7.601, 8.527, 19.441], [2.039, 8.405, 14.496], [2.308, 0.515, 18.164], [6.003, 4.574, 19.941], [7.673, 8.638, 21.57], [8.576, 5.869, 15.478], [0.663, 5.918, 21.762], [9.414, 10.053, 22.055], [0.665, 8.639, 21.569], [0.559, 3.015, 19.517], [2.548, 2.126, 19.378], [9.417, 8.685, 23.532], [2.413, 8.687, 23.525], [7.662, 2.142, 23.147], [2.411, 3.44, 23.517], [7.655, 9.715, 17.795], [8.31, 3.717, 15.907], [9.412, 3.438, 23.522], [4.162, 0.669, 21.758], [9.334, 1.946, 19.583], [7.569, -0.02, 13.301], [0.704, 9.769, 17.935], [2.344, 4.616, 19.887], [4.213, 8.653, 19.469], [2.239, 5.611, 18.064], [4.164, 5.922, 21.754], [9.398, 4.479, 19.944], [5.91, 3.438, 23.513], [7.994, 7.164, 17.889], [2.411, 10.055, 22.051], [9.355, 0.452, 17.855], [2.418, 6.244, 23.57], [7.833, 4.549, 17.851], [7.665, 0.665, 21.763], [9.376, 9.759, 19.756], [2.999, 1.562, 16.567], [5.723, 7.42, 19.062], [2.412, 0.999, 23.573], [0.53, 6.918, 17.69], [0.66, 0.667, 21.764], [4.16, 3.395, 21.559], [5.912, 10.056, 22.05], [2.343, 9.811, 19.964], [5.914, 6.245, 23.57], [2.606, 7.357, 19.106], [7.668, 3.39, 21.561], [7.665, 5.918, 21.758], [1.398, 2.989, 16.166], [4.281, 3.495, 19.486], [4.161, 2.145, 23.143], [4.166, 7.391, 23.148], [9.413, 6.243, 23.574], [9.414, 4.805, 22.047], [1.268, 1.683, 14.672], [0.664, 7.39, 23.153], [5.771, 2.242, 19.048], [5.915, 8.687, 23.522], [3.887, 9.784, 17.871], [4.164, 8.644, 21.566], [5.91, 0.998, 23.571], [0.704, 8.402, 19.394], [3.755, 1.652, 12.74], [0.52, 6.167, 14.894], [9.821, 0.888, 14.004], [9.54, 7.226, 19.851], [6.134, 7.268, 15.818], [4.146, 4.834, 17.979], [6.339, 1.846, 13.927], [5.131, 0.601, 15.038], [8.052, 2.083, 17.378], [6.495, 4.062, 15.033], [6.809, 6.072, 14.084], [6.058, 5.946, 17.54], [9.392, 10.246, 15.928], [5.768, 0.646, 17.307], [0.561, 4.36, 18.027], [0.57, 1.806, 17.683], [3.084, 0.442, 14.505], [8.065, 8.327, 15.992], [8.318, 2.236, 14.572]]}, "notes_on_the_results": {"known_limit": "Where our DFT code holds a lanthanide's 4f shell in the core, it uses pslibrary's PAW files with an added f projector. That projector was set by agreement with VASP, so a repeat in VASP isn't wholly independent. "}, "run_times": ["melt and quench of 2 cells with the learned potential PET-MAD, 64 runs (163 atoms): 3,008 to 5,317 s each on 4 vCPUs (AMD EPYC, Intel Xeon).", "r²SCAN relaxation in our DFT code, 128 runs (163 atoms): 132 to 800 s each on 16 vCPUs (AMD EPYC, Intel Xeon).", "HSE06 single point in our DFT code, 4 runs (163 atoms): 485 to 1,202 s each on 16 vCPUs (AMD EPYC, Intel Xeon)."]}